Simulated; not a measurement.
{"formula": "IrGe", "space_group": "Pnma", "property": "relaxed structure and ground state", "method": {"name": "RPBE", "program": "dft", "in_general": "The crystal is relaxed with density functional theory in a plane-wave PAW code, using RPBE, a GGA functional, with spin. DFT starts from a learned potential's guess (PET-MAD or PET-OMat) where that lies near the starting structure, and from the starting structure too where the guess goes far. A few collinear magnetic orders are tried wherever a moment survives, and the relaxation keeps the starting symmetry unless such an order lowers it. All this is at 0 K, for perfectly ordered crystals, without zero-point energy, spin–orbit coupling, a Hubbard U or long-range dispersion forces."}, "values": {"volume_Å3_per_atom": 16.29, "density_g_per_cm3": 13.5, "formation_energy_eV_per_atom": -0.285, "band_gap_eV": 0.0, "magnetic_order": "none"}, "structure": {"cell": {"a": 5.631, "b": 3.631, "c": 6.372}, "sites": [["Ir", "4c", 0.0017, 0.25, 0.2094], ["Ge", "4c", 0.1936, 0.25, 0.5786]], "relaxed_in": "RPBE", "starting_structure": "a measured one from the Crystallography Open Database", "before_relaxation": {"space_group": "Pnma", "cell": {"a": 5.611, "b": 3.49, "c": 6.281}, "sites": [["Ir", "4c", 0.01, 0.25, 0.192], ["Ge", "4c", 0.185, 0.25, 0.59]]}}, "measured": ["Measured at an unlisted temperature: a = 5.611 Å, b = 3.490 Å and c = 6.281 Å (Wyckoff, Crystal Structures, volume 1, 1963; COD 9008933). The relaxed volume is 5.9% larger. In the measured cell, the relaxed fractional coordinates put every atom within 0.12 Å of its measured place."], "notes_on_the_results": {"notes": ["Relaxed IrGe: space group Pnma, 8 atoms in the primitive cell, 16.29 Å³ per atom, 13.50 g/cm³", "Neighbours: Ir has 6 Ge (3 at 2.52, 1 at 2.59 and 2 at 2.63 Å) and 2 Ir at 2.86 Å. Ge has 6 Ir (3 at 2.52, 1 at 2.59 and 2 at 2.63 Å) and 2 Ge at 3.01 Å.", "Formation energy: −0.285 eV per atom, from fcc Ir (space group Fm-3m) and Ge (space group Fd-3m).", "Magnetism: no moments. No lower state came from starting with parallel spins.", "Band gap (RPBE): none, so it is a metal. The density of states at the Fermi level, averaged over about 0.1 eV, is 0.59 per eV per atom."]}, "run_times": {"this_calculation": ["RPBE single point, 5 runs (8 atoms): from 5 s (240 k-points, light settings) to 12 s (672 k-points) on 4 vCPUs (AMD EPYC), summing to 39 s.", "RPBE relaxation (8 atoms, 320 k-points, 7 steps): 16 s on 4 vCPUs (AMD EPYC).", "RPBE single point with band energies (8 atoms, 360 k-points, bands at 300 k-points): 16 s on 4 vCPUs (AMD EPYC).", "Together these used 4.7 vCPU-minutes."]}}